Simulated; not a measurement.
{"material": "amorphous B₅₆H₄₄ at 1.771 g/cm³", "family": "covalent amorphous films", "design": {"base": "B", "second": "H", "second_percent": 44, "third": null, "third_percent": 0, "fourth": null, "fourth_percent": 0, "packing": 96}, "nominal_atomic_percent": {"B": 56.0, "H": 44.0}, "method": "One cell of this glass, which learned potentials quenched from the melt and DFT then relaxed. One cell's values scatter about the glass's. Springs hindered gas molecules from forming while it was hot, and where there is Si they also hinder any O from bonding to C or H. The density is an input. So fast a quench leaves far more dangling bonds than a real film has, and the composition may really crystallise or unmix. VASP then calculated the cells in r²SCAN+rVV10 at one k-point, without spin. A learned potential proposes how the ions follow a strain or a field, and directions in which it slides are pinned. That can leave one cell's modulus a fifth too high. The moduli are Voigt's averages, an upper bound. Neighbours are counted within 0.4 Å of the sum of their covalent radii but not across four-membered rings, and their means are over the atoms other than hydrogen. The mean bond length averages each kind of bond's median, and leaves out bonds to hydrogen. The formation energy is from the elements' crystals and molecules, with no correction. The electrons' responses are plain r²SCAN's. The spectrum is of independent electrons on a finer mesh, with the empty bands raised by HSE06's shift. The index is at 633 nm, from ε∞ in a finite field, with that spectrum's dispersion.", "check_against_measurements": {"summary": "Against measurements on deposited films, at their measured densities, this method's mean error, and its root-mean-square error in a change, were: Young's modulus 15% high and 31% (9 cases, and 4 with no value); index 31% high and 76% (10 cases, and 7 with no value); dielectric constant κ 4% low and 23% (13 cases, and 1 with no value). Over amorphous materials of all sorts, they were 1% high and 2% for 50 bond lengths, and 1% high and 13% for 53 coordination numbers. The index did no better than predicting no change. No formation energy or thermal conductivity was compared.", "properties": {"Young's modulus": {"bar": "missed, with an error in a change of 31%, against a bar of 22% and 143% for predicting no change", "least_change_taken_as_resolved": "37%"}, "dielectric constant κ": {"bar": "missed, with an error in a change of 23%, against a bar of 15% and 40% for predicting no change", "least_change_taken_as_resolved": "27%"}, "mean bond length": {"bar": "missed, with an error in a change of 2.7% among films, against a bar of 2% and 22% for predicting no change", "least_change_taken_as_resolved": "4%"}, "mean coordination number": {"bar": "missed, with an error in a change of 13% (15% among films), against a bar of 10% and 69% for predicting no change", "least_change_taken_as_resolved": "17%"}}, "failed": {"refractive index": "an error in a change of 76%, against a bar of 3.5% and 18% for predicting no change"}}, "atoms_in_the_cell": {"B": 82, "H": 64}, "density_g_per_cm3": 1.771, "youngs_modulus_gpa": 147.84, "mean_coordination": 6.268, "mean_bond_length_angstrom": 1.762, "formation_energy_ev_per_atom": 0.056, "pressure_gpa": 13.62, "bulk_modulus_gpa": 108.036, "shear_modulus_gpa": 58.116, "failures": [], "structure_from_the_learned_potential": {"cubic_cell_side_angstrom": 9.625, "positions_angstrom": {"B": [[6.852, 8.824, 6.479], [7.894, 3.148, 1.552], [4.587, 8.015, 1.639], [8.707, 3.014, 4.285], [2.984, 9.417, 6.997], [1.93, 6.302, 0.195], [2.43, 2.618, 8.789], [3.625, 8.656, 2.979], [0.997, 3.219, 8.04], [8.579, 6.149, 6.23], [7.675, 7.001, 9.099], [7.131, 5.392, 8.745], [8.596, 9.027, 2.808], [7.533, 4.952, 7.098], [7.566, 7.528, 5.476], [8.371, 4.918, 1.577], [5.938, 5.576, 7.407], [2.8, 8.829, 1.434], [7.265, 2.811, 3.258], [4.479, 7.185, 3.2], [5.575, 2.128, 3.022], [5.433, 3.593, 0.671], [1.777, 6.562, 3.119], [0.381, 0.174, 3.247], [6.892, 1.637, 1.973], [7.723, 0.221, 1.635], [0.244, 7.084, 7.208], [0.408, 2.057, 6.921], [3.942, 0.406, 5.71], [8.415, 9.031, 5.784], [7.792, 1.615, 4.485], [3.238, 6.923, 8.908], [1.282, 3.407, 6.347], [3.465, 5.617, 0.358], [8.216, 5.446, 3.181], [6.082, 6.773, 8.611], [2.255, 0.305, 5.549], [2.992, 7.401, 4.013], [8.278, 1.66, 0.802], [4.645, 3.315, 2.186], [2.993, 3.146, 5.926], [8.101, 9.321, 7.471], [3.795, 8.343, 0.092], [2.427, 5.628, 1.766], [6.795, 6.039, 5.989], [0.516, 3.047, 3.287], [1.135, 1.546, 8.403], [3.057, 1.672, 4.921], [2.49, 3.818, 7.482], [1.278, 0.466, 6.998], [1.406, 7.287, 1.526], [9.381, 7.654, 5.681], [6.94, 4.497, 0.652], [9.613, 2.691, 1.573], [4.594, 6.874, 0.28], [7.253, 0.317, 3.325], [1.996, 8.23, 2.87], [5.54, 4.801, 2.01], [5.735, 3.728, 3.518], [5.332, 1.977, 1.306], [8.665, 6.039, 8.053], [3.738, 2.582, 7.559], [4.36, 2.031, 6.012], [0.909, 1.58, 2.559], [8.889, 8.055, 8.383], [0.037, 8.805, 6.989], [8.679, 0.194, 4.34], [5.902, 7.323, 6.865], [6.596, 5.155, 3.686], [4.263, 0.894, 7.327], [8.732, 3.79, 2.81], [1.377, 1.789, 5.533], [2.721, 1.1, 8.041], [0.226, 1.624, 4.28], [9.467, 0.482, 1.626], [4.349, 6.023, 1.836], [6.964, 5.819, 2.113], [6.845, 8.299, 8.171], [2.133, 7.988, 0.027], [3.344, 5.899, 3.28], [6.679, 2.476, 0.371], [7.835, 1.876, 8.831]], "H": [[3.333, 4.07, 5.261], [1.786, 9.041, 4.996], [3.48, 4.949, 3.95], [6.821, 6.957, 1.916], [8.592, 7.867, 2.703], [8.902, 1.965, 6.672], [5.837, 6.88, 0.244], [4.679, 3.086, 8.056], [8.251, 2.799, 8.273], [6.566, 2.076, 8.709], [3.478, 3.335, 2.309], [8.913, 6.284, 3.569], [4.021, 0.075, 3.3], [2.986, 8.282, 7.227], [5.193, 0.654, 7.988], [3.309, 6.71, 7.763], [4.834, 7.602, 6.447], [6.171, 5.689, 4.858], [6.281, 9.055, 8.884], [7.173, 9.153, 0.871], [9.348, 8.44, 9.382], [5.129, 3.826, 4.526], [0.584, 0.982, 9.246], [0.262, 3.888, 8.642], [7.756, 4.871, 4.223], [5.142, 1.345, 3.758], [1.265, 8.974, 3.571], [4.887, 3.811, 9.301], [1.416, 3.759, 3.532], [1.109, 5.639, 9.339], [0.423, 9.554, 0.787], [2.048, 1.584, 2.284], [7.752, 3.834, 6.828], [4.643, 9.309, 5.126], [9.511, 5.413, 8.565], [7.22, 7.538, 4.354], [6.105, 9.61, 6.071], [0.643, 3.233, 0.771], [2.84, 4.928, 7.587], [1.459, 8.689, 9.036], [4.317, 9.247, 9.208], [3.567, 4.561, 9.548], [2.608, 0.357, 1.278], [9.192, 5.401, 5.546], [2.941, 7.417, 5.188], [7.862, 0.879, 8.004], [0.45, 7.497, 4.764], [2.763, 2.779, 0.281], [6.287, 9.37, 3.676], [7.895, 7.202, 0.594], [5.482, 7.226, 3.802], [1.942, 4.552, 1.827], [3.121, 1.882, 3.776], [4.953, 4.95, 7.264], [5.422, 2.473, 5.783], [7.177, 1.702, 5.488], [4.64, 1.157, 0.827], [8.606, 3.672, 5.242], [1.323, 6.624, 7.276], [0.819, 4.279, 5.715], [0.23, 7.361, 1.444], [0.916, 6.023, 3.678], [9.3, 5.309, 0.985], [5.611, 8.602, 1.626]]}}, "structure_relaxed_by_dft": {"cubic_cell_side_angstrom": 9.625, "positions_angstrom": {"B": [[6.82, 8.851, 6.478], [7.884, 3.136, 1.582], [4.591, 8.031, 1.628], [8.665, 3.007, 4.275], [2.984, 9.415, 7.013], [1.921, 6.282, 0.175], [2.433, 2.626, 8.776], [3.622, 8.663, 2.964], [0.974, 3.224, 8.032], [8.591, 6.113, 6.198], [7.644, 7.012, 9.071], [7.121, 5.373, 8.718], [8.643, 8.985, 2.781], [7.529, 4.93, 7.079], [7.494, 7.524, 5.483], [8.292, 4.956, 1.573], [5.907, 5.571, 7.362], [2.768, 8.812, 1.42], [7.253, 2.846, 3.268], [4.484, 7.208, 3.201], [5.603, 2.097, 3.086], [5.373, 3.526, 0.679], [1.766, 6.544, 3.127], [0.4, 0.184, 3.207], [6.908, 1.603, 2.009], [7.75, 0.191, 1.605], [0.262, 7.046, 7.136], [0.404, 2.03, 6.913], [3.942, 0.364, 5.707], [8.373, 9.001, 5.767], [7.791, 1.597, 4.506], [3.261, 6.916, 8.872], [1.269, 3.394, 6.329], [3.496, 5.608, 0.362], [8.154, 5.528, 3.171], [6.069, 6.78, 8.564], [2.233, 0.275, 5.566], [2.998, 7.407, 4.026], [8.33, 1.666, 0.809], [4.615, 3.27, 2.221], [2.979, 3.125, 5.9], [8.085, 9.25, 7.495], [3.782, 8.348, 0.087], [2.411, 5.625, 1.764], [6.798, 6.014, 5.966], [0.51, 3.063, 3.268], [1.143, 1.542, 8.406], [3.04, 1.64, 4.912], [2.492, 3.817, 7.458], [1.25, 0.437, 6.996], [1.412, 7.259, 1.515], [9.35, 7.629, 5.654], [6.885, 4.463, 0.637], [9.611, 2.756, 1.571], [4.593, 6.893, 0.275], [7.256, 0.243, 3.3], [1.985, 8.226, 2.862], [5.48, 4.74, 2.017], [5.716, 3.713, 3.53], [5.316, 1.918, 1.347], [8.668, 6.055, 8.056], [3.755, 2.608, 7.535], [4.346, 2.014, 5.999], [0.919, 1.603, 2.506], [8.945, 7.975, 8.371], [0.038, 8.783, 6.994], [8.661, 0.182, 4.324], [5.896, 7.319, 6.774], [6.576, 5.147, 3.738], [4.266, 0.897, 7.332], [8.731, 3.843, 2.82], [1.37, 1.78, 5.518], [2.734, 1.099, 8.062], [0.208, 1.624, 4.253], [9.485, 0.445, 1.595], [4.325, 6.057, 1.823], [6.846, 5.824, 2.129], [6.765, 8.314, 8.161], [2.142, 7.97, 0.011], [3.371, 5.897, 3.27], [6.687, 2.458, 0.427], [7.849, 1.845, 8.833]], "H": [[3.317, 4.06, 5.243], [1.732, 9.013, 5.024], [3.471, 4.926, 3.923], [6.734, 6.949, 1.843], [8.631, 7.828, 2.684], [8.889, 1.897, 6.676], [5.825, 6.86, 0.201], [4.735, 3.125, 7.959], [8.289, 2.749, 8.252], [6.585, 2.184, 8.732], [3.45, 3.293, 2.367], [8.848, 6.387, 3.512], [3.995, 0.099, 3.263], [2.927, 8.287, 7.265], [5.229, 0.72, 7.983], [3.366, 6.691, 7.729], [4.821, 7.557, 6.343], [6.097, 5.719, 4.843], [6.166, 9.044, 8.875], [7.213, 9.146, 0.811], [9.389, 8.321, 9.385], [5.135, 3.846, 4.558], [0.536, 0.989, 9.22], [0.202, 3.877, 8.612], [7.769, 4.945, 4.245], [5.199, 1.348, 3.87], [1.41, 9.139, 3.551], [4.757, 3.753, 9.345], [1.427, 3.76, 3.52], [1.174, 5.542, 9.302], [0.488, 9.516, 0.786], [2.071, 1.628, 2.272], [7.73, 3.806, 6.791], [4.631, 9.258, 5.114], [9.489, 5.43, 8.609], [7.154, 7.542, 4.355], [6.109, 0.068, 6.106], [0.604, 3.328, 0.761], [2.824, 4.934, 7.551], [1.451, 8.633, 8.981], [4.269, 9.268, 9.2], [3.465, 4.573, 9.467], [2.535, 0.334, 1.257], [9.154, 5.378, 5.464], [2.924, 7.428, 5.202], [7.782, 0.818, 8.058], [0.385, 7.507, 4.694], [2.811, 2.798, 0.26], [6.272, 9.329, 3.643], [7.832, 7.217, 0.575], [5.505, 7.211, 3.789], [1.939, 4.545, 1.807], [3.136, 1.849, 3.765], [4.923, 4.944, 7.195], [5.405, 2.463, 5.754], [7.146, 1.688, 5.492], [4.638, 1.073, 0.889], [8.574, 3.648, 5.242], [1.329, 6.551, 7.202], [0.818, 4.267, 5.686], [0.224, 7.278, 1.418], [0.95, 5.939, 3.712], [9.193, 5.374, 0.952], [5.623, 8.606, 1.604]]}}, "run_times": ["melt and quenches on learned NEPs in LAMMPS, and an anneal on PET-MAD-S 1.6, 6 runs (144 to 146 atoms): 5,382 to 9,345 s each on 4 vCPUs (AMD EPYC, Intel Xeon).", "r²SCAN+rVV10 relaxation in VASP, 3 runs (144 to 146 atoms): 457 to 655 s each on 16 vCPUs (AMD EPYC, Intel Xeon).", "r²SCAN response to a field in VASP, with no result: 32 s on 16 vCPUs (Intel Xeon).", "r²SCAN+rVV10 elastic constants in VASP, 3 runs (144 to 146 atoms): 489 to 1,118 s each on 16 vCPUs (AMD EPYC).", "HSE06 levels in VASP, 2 runs (144 to 146 atoms): 32 to 58 s each on 16 vCPUs (AMD EPYC).", "r²SCAN optical spectrum in VASP, 2 runs (144 to 146 atoms): 157 to 251 s each on 16 vCPUs (AMD EPYC, Intel Xeon).", "r²SCAN response to a field in VASP (144 atoms): 968 s on 16 vCPUs (AMD EPYC).", "r²SCAN+rVV10 force constants in VASP (144 atoms): 712 s on 16 vCPUs (AMD EPYC)."]}